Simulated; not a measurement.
{"subject": "Diffusion of one Cu adatom on Co(0001) with Pb in a quarter of its top layer", "series": ["Adatoms on Co(0001) with Pb in a quarter of its top layer, in which the adatom changes", "Cu adatoms on Co(0001), with a solute in a quarter of its top layer, in which the solute changes"], "substrate": "The cell has Co₆₀Pb₄ and one adatom, in 10.06 × 10.06 Å at 60°, and is 22.0 Å high. It was cut from the hcp crystal (a = 2.516 Å in RPBE, and r²SCAN+rVV10's c/a of 1.626), with close-packed rows along x, and its lowest 32 atoms are held. The added element's arrangement is a chosen model, p(2×2), and wasn't compared with others, such as mixed, clustered or misfitted ones. In RPBE the slab's moments of over 0.3 μB are all parallel. The clean slab was relaxed in each semilocal method, also from one random shake, which found nothing lower by over 0.02 eV. No other reconstruction was tried, whatever the real face does.", "method": {"RPBE": "Plane-wave PAW in the DFT code, with a cutoff of 420 eV (the middle of a smooth one), 3 × 3 k-points centred on Γ, Gaussian smearing of 0.15 eV extrapolated to zero, and a dipole correction. Spin is collinear, with a free moment. Each site and saddle is converged to 0.03 eV/Å on DFT's own forces, and each saddle's DFT curvature along its path is negative or nearly zero, unless a doubt says otherwise. Forces had an SCF tolerance of 1e-6 eV an atom, which is looser than the default. Each energy had the default, and the program's search for lower electronic states. In a magnetic slab that search keeps the order of the slab's moments.", "r²SCAN+rVV10": "Converged in the same way at its own lattice constant (-2.1%), with a cutoff of 510 eV. Its points began at RPBE's, and it had no search of its own for other sites or paths.", "search": "The learned potential PET-OMat-S v1.0.0, corrected to this case's 27 RPBE points, proposed the structures. From 9 unlike places it found 3 sites and traced 1 path between sites, and 5 exchanges with one surface atom, of which DFT followed the lowest if it came within about 0.6 eV of the hops. Every energy here is DFT's, but which sites a saddle joins, and the stability of each point in other directions, rest on that corrected potential.", "left_out": "The energies have no zero-point or thermal part, and no spin–orbit coupling. The cell is neutral, and the surface has no defects but those named."}, "known_errors": ["No measurement on a strained, capped, alloyed or partly covered metal was compared. Against 87 measured barriers on flat faces, mostly of metals, r²SCAN+rVV10's median error is 26% (0.08 eV), more often too high than too low, which misses our mark of 20%. Between cases that share an adatom or a substrate and differ by over 0.1 eV, it has the right order in 169 of 186 pairs, with a mean error of 47% of the mean difference. The measurements have errors too, and those of different laboratories sometimes differ severalfold. On the 67 that all three have, the median errors are 25% in r²SCAN+rVV10, 26% in PBEsol and 19% in RPBE.", "Against 26 measured adsorption energies of metal atoms, nearly all on metals, r²SCAN+rVV10's median error is 26% (0.53 eV; always guessing the measured median gives 15%), and it binds too strongly in 21. That misses our mark of 10%.", "A harder search from other starts, begun on another potential, was made for 24 random cases of this sort. It changed none of 31 barriers by over 0.03 eV, and 2 more had a value in only one of the searches. Rearranged structures are only met by chance, and it met one over 0.1 eV below the usual search's lowest in 1 of those cases. In one its lowest site was 1.6 eV (20%) higher.", "In 15 random cases on flat metals, two more layers with a finer k-mesh and more vacuum changed barriers by a mean of 0.01 eV (2% of their mean size) and at most 0.03 eV, and adsorption energies by a mean of 0.04 eV (1% or less of their mean size) and at most 0.14 eV. In 1 case the larger cell gave no barrier. In one more the two cells' lowest sites were unlike structures, 2.8 eV apart.", "In 11 random cases on flat metals, a wider cell changed barriers by a mean of 0.01 eV (3% of their mean size) and at most 0.07 eV, and adsorption energies by a mean of 0.04 eV (1% of their mean size) and at most 0.11 eV. In one more the two cells' lowest sites were unlike structures, 1.1 eV apart."], "meanings": "An adsorption energy is from the clean slab and the free atom, and is negative where the atom binds. A barrier for hopping is the highest saddle on the lowest route that was found from the adatom's lowest site to a copy of it, less that site's energy. A structure counts as rearranged, and not as a site, if an atom of the slab has left its place, or if the adatom lies over 2 Å below where it would touch the slab from above (by covalent radii). In an exchange the adatom takes a surface atom's place, and that atom becomes the adatom. Its barrier also counts from the lowest site.", "energies_eV": {"barrier for hopping, in the easiest direction": {"RPBE": 0.463, "r²SCAN+rVV10": 0.471}, "barrier for exchange with a surface atom": {"RPBE": 0.884, "r²SCAN+rVV10": 0.899}, "adsorption energy": {"RPBE": -2.387, "r²SCAN+rVV10": -3.135}}, "rates_per_second": {"about": "At 25, 100, 250 and 400 °C, for crossing one copy of that saddle from the site that its barrier counts from, by transition-state theory with no tunnelling or recrossing. Every method takes RPBE's prefactors, which treat the adatom alone, on a held slab, as a quantum harmonic oscillator. The prefactors haven't been checked against measurements, and an error of 0.1 eV in a barrier changes a rate 49-fold at 25 °C and 5.6-fold at 400 °C.", "hopping, in the easiest direction": {"prefactor": "2.1e12, 2.1e12, 2.1e12, 2.1e12 (from vibrations of 2.6, 2.6 and 4.9 THz at the site, and 3.4 and 4.7 THz across the saddle)", "RPBE": "3.2e4, 1.2e6, 7.4e7, 7.3e8", "r²SCAN+rVV10": "2.3e4, 9.3e5, 6.2e7, 6.3e8"}, "exchange with a surface atom": {"prefactor": "2.1e12, 2.1e12, 2.1e12, 2.1e12 (assumed to be that for hopping in the easiest direction, so these rates may be tenfold off or more)", "RPBE": "2.4e-3, 2.4e0, 6.5e3, 5.1e5", "r²SCAN+rVV10": "1.4e-3, 1.5e0, 4.6e3, 3.9e5"}}, "routes_in_RPBE": {"barrier for hopping, in the easiest direction": "Routes of this height span the whole plane. On the corrected potential one of them has 2 moves, of 2.9 and 2.9 Å, and advances by (2.5, -4.3) Å.", "barrier for exchange with a surface atom": "On the corrected potential the Pb atom that is pushed out ends 4.6 Å from where the adatom was."}, "sites_and_saddles_in_RPBE": {"lowest site": {"place": "an fcc hollow (above no atom of the second layer)", "nearest_neighbours_A": "3 Co at 2.48, 3 Pb at 3.01", "height_over_the_clean_slab's_outermost_atom_A": 0.73, "most_displaced_atom_of_the_slab": "Pb, by 0.09 Å", "adatom's_Bader_charge_e": -0.06, "adatom's_Hirshfeld_moment_muB_along_the_top_layer's": 0.03, "change_in_the_work_function_eV": -0.1, "atoms_around_the_adatom_A": "Cu 0.00 0.00 0.00; Co 0.00 -1.47 -2.00; Co -1.28 0.74 -2.00; Co 1.28 0.74 -2.00; Pb -2.54 -1.47 -0.65; Pb 2.54 -1.47 -0.65; Pb 0.00 2.94 -0.65"}, "saddle of the hop": {"energy_over_the_lowest_site_eV": 0.463, "place": "the site atop an atom", "nearest_neighbours_A": "1 Co at 2.34, 2 Pb at 2.75", "height_over_the_clean_slab's_outermost_atom_A": 0.98, "most_displaced_atom_of_the_slab": "Pb, by 0.17 Å", "adatom's_Bader_charge_e": 0.0, "adatom's_Hirshfeld_moment_muB_along_the_top_layer's": 0.04, "change_in_the_work_function_eV": -0.1, "adatom's_rough_share_of_the_motion_along_the_path": 0.95, "atoms_around_the_adatom_A": "Cu 0.00 0.00 0.00; Co 0.02 -0.01 -2.34; Pb -1.30 -2.27 -0.85; Pb 1.32 2.26 -0.85; Co -1.22 2.17 -2.24; Co -2.48 -0.03 -2.24; Co 1.24 -2.18 -2.23; Co 2.51 0.01 -2.23"}, "saddle of the exchange": {"energy_over_the_lowest_site_eV": 0.884, "nearest_neighbours_A": "1 Co at 2.37, 1 Co at 2.38, 1 Pb at 2.60", "height_over_the_clean_slab's_outermost_atom_A": 0.39, "most_displaced_atom_of_the_slab": "Pb, by 1.63 Å, with its neighbours 1 Cu at 2.60, 1 Co at 2.69, 1 Co at 2.70 Å", "adatom's_Bader_charge_e": -0.1, "adatom's_Hirshfeld_moment_muB_along_the_top_layer's": 0.05, "change_in_the_work_function_eV": 0.01, "adatom's_rough_share_of_the_motion_along_the_path": 0.64, "atoms_around_the_adatom_A": "Cu 0.00 0.00 0.00; Co 1.55 -0.57 -1.70; Co 0.26 1.65 -1.70; Pb -2.22 -1.24 0.53; Co 0.12 -2.59 -1.59; Co -2.20 1.43 -1.59; Co 0.16 0.11 -3.56; Co 2.75 1.61 -1.65; Co -2.34 -2.79 -1.67; Pb 3.97 -0.59 -0.31; Co -3.62 -0.60 -1.68; Pb 1.46 3.76 -0.32"}, "end of the exchange": {"nearest_neighbours_A": "4 Co at 2.50, 3 Co at 2.56, 2 Co at 2.58, 1 Pb at 2.77", "height_over_the_clean_slab's_outermost_atom_A": -1.09, "most_displaced_atom_of_the_slab": "Pb, by 2.00 Å, with its neighbours 2 Co at 2.74, 1 Cu at 2.77 Å", "adatom's_Bader_charge_e": -0.19, "adatom's_Hirshfeld_moment_muB_along_the_top_layer's": 0.07, "change_in_the_work_function_eV": -0.02, "atoms_around_the_adatom_A": "Cu 0.00 0.00 0.00; Co -1.27 2.15 -0.16; Co 1.22 -2.18 -0.16; Co 2.50 -0.01 -0.18; Co 1.24 2.17 -0.18; Co 1.23 0.71 -2.13; Co -1.26 -2.22 -0.16; Co -2.56 0.02 -0.17; Co -0.02 -1.46 -2.13; Co -1.27 0.71 -2.13; Pb -1.46 -0.84 2.20; Co 2.50 -1.47 -2.14; Co -0.02 2.90 -2.14; Co -2.53 -1.46 -2.13; Co -0.02 -0.01 -4.19"}, "other site 1": {"energy_over_the_lowest_site_eV": 0.024, "place": "an hcp hollow (above an atom of the second layer)", "nearest_neighbours_A": "3 Co at 2.48, 3 Pb at 3.00", "height_over_the_clean_slab's_outermost_atom_A": 0.72, "most_displaced_atom_of_the_slab": "Pb, by 0.09 Å", "adatom's_Bader_charge_e": -0.07, "adatom's_Hirshfeld_moment_muB_along_the_top_layer's": 0.05, "change_in_the_work_function_eV": -0.1, "atoms_around_the_adatom_A": "Cu 0.00 0.00 0.00; Co -1.29 -0.74 -1.99; Co 1.29 -0.74 -1.99; Co 0.00 1.49 -1.99; Pb 0.00 -2.93 -0.64; Pb -2.54 1.47 -0.64; Pb 2.54 1.47 -0.64; Co 0.00 0.00 -3.94"}}, "clean_surface": {"work_function_eV": {"RPBE": 3.81, "r²SCAN+rVV10": 4.12}, "largest_Hirshfeld_moment_of_an_atom_muB": {"RPBE": 1.81, "r²SCAN+rVV10": 1.84}}, "free_atom": {"moment_muB": {"RPBE": 1.0, "r²SCAN+rVV10": 1.0}}, "run_times": ["r²SCAN+rVV10 relaxation of a bulk metal in the DFT code (2 atoms): 14 s on 8 vCPUs (AMD EPYC).", "r²SCAN+rVV10 relaxation of a clean slab (64 atoms): 564 s on 16 vCPUs (AMD EPYC).", "RPBE relaxation of a bulk metal in the DFT code (2 atoms): 13 s on 8 vCPUs (AMD EPYC).", "RPBE relaxation of a clean slab, 2 runs (64 atoms): 35 to 204 s each on 16 vCPUs (AMD EPYC).", "search for sites and paths on the learned potential PET-OMat-S v1.0.0 (65 atoms): 179 s on 8 vCPUs (AMD EPYC).", "RPBE single points that steer the search in the DFT code, 5 runs (65 atoms): 72 to 96 s each on 16 vCPUs (AMD EPYC).", "search for sites and paths on the learned potential PET-OMat-S v1.0.0, corrected to the DFT points so far, 6 runs (65 atoms): 140 to 297 s each on 8 vCPUs (AMD EPYC, Intel Xeon).", "RPBE points that settle a minimum, and its search for lower states, in the DFT code, 4 runs (65 atoms): 118 to 212 s each on 16 vCPUs (AMD EPYC).", "RPBE points that settle a saddle, and its search for lower states, in the DFT code, 3 runs (65 atoms): 194 to 238 s each on 16 vCPUs (AMD EPYC).", "RPBE single point of a clean slab, with the search for lower states, in the DFT code (64 atoms): 131 s on 16 vCPUs (AMD EPYC).", "RPBE states of a free atom in the DFT code (1 atoms): 11 s on 8 vCPUs (AMD EPYC).", "RPBE single points for the adatom's vibrations in the DFT code, 2 runs (65 atoms): 176 to 225 s each on 16 vCPUs (AMD EPYC).", "r²SCAN+rVV10 single point of a clean slab, with the search for lower states, in the DFT code (64 atoms): 308 s on 16 vCPUs (AMD EPYC).", "r²SCAN+rVV10 states of a free atom in the DFT code (1 atoms): 30 s on 8 vCPUs (AMD EPYC).", "r²SCAN+rVV10 points that settle a minimum, and its search for lower states, in the DFT code, 2 runs (65 atoms): 244 to 271 s each on 16 vCPUs (AMD EPYC).", "r²SCAN+rVV10 points that settle a saddle, and its search for lower states, in the DFT code, 2 runs (65 atoms): 331 to 628 s each on 16 vCPUs (AMD EPYC)."]}